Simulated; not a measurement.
{"formula": "RhIrCuSi", "space_group": "F-43m", "property": "optical response and colour of a metal", "method": {"name": "r²SCAN", "program": "dft", "known_error": "In our tests on 21 metals, its reflectance near 633 nm missed the measured one by 4 percentage points in the median, but by 19 to 28 in copper, TiN and AuAl₂, and in an earlier test by 38 in VN."}, "notes": ["The spectrum is that of independent particles, without local fields or spin–orbit coupling. The free electrons' damping isn't calculated, but taken as 0.1 eV. The transitions between bands are smeared by 0.1 eV, and their lifetimes, which would smooth peaks and dips, are left out.", "A reflectance is a flat surface's at normal incidence, and the colour is that of its mirror reflection in daylight. They and ε are means over polarisations. The film is free-standing and has that mean ε, and the sunlight is AM1.5G. The sphere is far smaller than the wavelength, and a value for a range is a mean over photon energy.", "r²SCAN puts the filled d bands of Cu too high, so any transitions from them begin too low, in a true metal by some tenths of an eV.", "The lowest plasmon is taken as the first energy at which ε₁ rises through zero with an ε₂ under 2, or under 5 if that zero is sharp. The strongest peak of energy loss can lie far higher. Over 8 eV ε₁ often grazes zero, so the plasmon can be many eV wide, and another zero could have counted. Its energy hasn't been tested against measurement."], "values": {"unscreened_plasma_energy_of_free_electrons_eV": 5.86, "lowest_plasmon_eV": 20.65, "interband_onset_eV": null, "reflectance_percent": {"450 nm": 49, "550 nm": 53, "633 nm": 55, "650 nm": 55}, "permittivity_at_633_nm": {"ε1": -0.64, "ε2": 21}, "interband_ε2": {"0.5 eV": 13, "0.75 eV": 17, "1 eV": 20, "1.25 eV": 23, "1.5 eV": 23, "2 eV": 21, "3 eV": 10, "5 eV": 6.6}, "plasmonic_quality_−ε1/ε2_at_633_nm": 0.03, "colour_CIELAB": {"L*": 78, "a*": 1, "b*": 6, "C*": 6}, "sunlight_absorbed_by_an_opaque_piece_percent": 42, "daylight_through_a_10_nm_film_percent": 25, "absorption_of_a_small_sphere_in_water_um2_per_um3": {"400 to 700 nm": 17, "700 to 1350 nm": 5.8}, "mean_interband_ε2_from_800_to_2500_nm": 20}, "structure": {"cell": {"a": 5.86}, "sites": [["Rh", "4a", 0, 0, 0], ["Ir", "4b", 0.5, 0.5, 0.5], ["Cu", "4c", 0.25, 0.25, 0.25], ["Si", "4d", 0.75, 0.75, 0.75]], "relaxed_in": "r²SCAN", "starting_structure": "a calculated one from the Alexandria database"}, "ground_state": {"method": "r²SCAN", "program": "dft", "energy_above_hull_meV_per_atom": 31, "magnetic_order": "none"}, "notes_on_the_results": {"notes": ["The mean ε₁ first rises through zero at 1.38 eV, but with an ε₂ of 24 that is too damped to count as a plasmon. The lowest zero that is sharp, or has little loss, is the plasmon at 20.65 eV.", "Up to 8 eV, the mean ε₂ of the transitions between bands has local peaks of 25 at 1.6 eV, 8.4 at 5.7 eV and 8.5 at 6.7 eV. It is already over 1 at 0.3 eV, the lowest energy that is looked at, so no onset is given. A clear window, in which it stays under 1 just above the plasmon, is looked for only where the plasmon lies under 5 eV.", "Between 0.5 and 5 eV, a small sphere of it in water absorbs with its most prominent peak at 4.92 eV, where its cross-section for each volume is 57 μm² per μm³ and ε is 0.44 + 6.9i. The sphere's plasmon needs ε₁ near −3.5 and a small ε₂."]}, "run_times": {"this_property": ["r²SCAN single point with independent-particle optics (4 atoms, 11×11×11 k-mesh, 56 bands, k·p interpolation between the k-points): 37 s on 4 vCPUs (AMD EPYC)."]}}